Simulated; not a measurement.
{"formula": "CeRu4Sb12", "space_group": "Im-3", "property": "Mössbauer parameters", "of": {"nucleus": "99Ru"}, "method": {"name": "r²SCAN", "program": "dft", "known_error": "In our tests its isomer shifts missed 11 measured ones by 0.06 mm/s on average, of a range of 1.9."}, "notes": ["The parameters are for atoms at rest. Velocities are for the γ ray of 89.4 keV. The coupling is eQVzz, for the excited level's tabulated quadrupole moment Q of +231 mb (Stone, IAEA, INDC(NDS)-0833, 2021).", "The hyperfine field rests on the calculated magnetic order, leaves out its orbital and dipolar parts, which can be as large, and isn't given as a value. In our tests on two oxides, with parallel spins, it was 0.9 and 2.9 times the measured one.", "The isomer shift is against Ru metal, from the density at the nucleus by a straight line that is fitted to the measured shifts of 11 sites. Four of those are complex ions, which we calculated in salts of our own choice. We haven't compared this nucleus's calculated couplings with measured ones.", "Spin–orbit coupling is left out, which can move the gradients at and beside Ce and Sb. In our tests it moved some heavy elements' by next to nothing, and Bi's in Bi₂Se₃ by over half.", "The gradients are those of the magnetic state, whose order, uneven filling of the orbitals or slight distortion can give a site a gradient or an asymmetry that the structure's symmetry forbids.", "The remaining notes are on the crystal's structure and ground state.", "r²SCAN leaves the 4f electron of trivalent Ce at the Fermi level, which can make an insulator a metal. A partly filled 4f shell has several states in r²SCAN, and a calculation can end in one that is up to 0.1 eV per atom above the lowest.", "r²SCAN can give a metal moments that are too large, or that the real one lacks, and can choose the wrong order."], "values": {"sites": {"Ru": {"isomer_shift_mm_per_s": -0.51, "quadrupole_coupling_mm_per_s": 0.44, "Vzz_1e21_V_per_m2": 5.72, "asymmetry": 0, "Vzz_axis": "along ⟨111⟩", "contact_hyperfine_field_T": null}}}, "structure": {"cell": {"a": 9.327}, "sites": [["Ce", "2a", 0, 0, 0], ["Ru", "8c", 0.25, 0.25, 0.25], ["Sb", "24g", 0, 0.1579, 0.3409]], "relaxed_in": "r²SCAN", "starting_structure": "a calculated one from the Materials Project"}, "ground_state": {"method": "r²SCAN", "program": "dft", "energy_above_hull_meV_per_atom": 0, "magnetic_order": "antiferromagnetic"}, "notes_on_the_results": {"notes": ["At Ru the calculation gives a contact hyperfine field of zero.", "By Löwdin's projections, Ru's d orbitals hold 7.64 electrons, and dxy + dx²−y² − (dxz + dyz)/2 − dz² is +0.02, with z along the axis of Vzz. These counts move charge from anions to cations, so they compare only between sites with like neighbours, and to about 0.03 electron. A positive imbalance makes Vzz more positive, but uneven p orbitals, which aren't counted, often outweigh it."]}, "run_times": {"this_property": ["r²SCAN single point with electric field gradients, 2 runs (34 atoms, spin-polarised): 75 s (5×5×5 k-mesh) and 1.9 min (128 k-points) on 16 vCPUs (AMD EPYC).", "r²SCAN single point (34 atoms, 108 k-points, spin-polarised): 8.2 min on 16 vCPUs (AMD EPYC).", "Together these used 3.0 vCPU-hours."]}}